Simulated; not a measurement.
{"formula": "MnIr", "space_group": "P4/mmm", "property": "dilute substitutional solute", "of": {"solute": "Al"}, "method": {"name": "r²SCAN supercell, relaxed in a fixed cell and corrected for its strain", "program": "dft", "known_error": "In pure non-magnetic metals, plain r²SCAN missed 22 measured heats of solution by 0.13 eV on average and up to 0.5, 32 changes of volume by 0.6 Å³ and up to 3.8, with transition metals' the worst, and 18 bindings with a vacancy by 0.07 eV and up to 0.2, and all three heats at saturation were 0.3 to 0.7 eV too high; no compound was checked; no magnet was checked in this functional."}, "notes": ["One atom of Al took the place of one of Mn or Ir in an antiferromagnetic supercell of 64 atoms that repeats every 10.6 Å, and the atoms were relaxed in the fixed cell. Each of two unlike sites was calculated.", "No site between the atoms was calculated. Each relaxation kept its starting symmetry, so a lower form with less would have been missed. Zero-point motion and the entropy of vibrations are left out.", "The values leave out spin–orbit coupling.", "The remaining notes are on the crystal's structure and ground state.", "r²SCAN can give a metal moments that are too large, or that the real one lacks, and can choose the wrong order.", "r²SCAN's large moments on Mn made several metals' volumes over 5% too large in our tests."], "structure": {"cell": {"a": 2.739, "c": 3.613}, "sites": [["Mn", "1a", 0, 0, 0], ["Ir", "1d", 0.5, 0.5, 0.5]], "relaxed_in": "r²SCAN", "starting_structure": "a measured one from the Crystallography Open Database"}, "values": {"replaces": "Mn", "heat_of_solution_from_its_element_eV": -1.5, "chemical_potential_of_the_replaced_atom_for_that_heat_from_its_element_eV": -0.91, "replaces_at_saturation": "Ir", "heat_of_solution_at_saturation_eV": 0.21, "change_of_volume_Å3_per_solute_atom": 1.2}, "ground_state": {"method": "r²SCAN", "program": "dft", "energy_above_hull_meV_per_atom": 0, "magnetic_order": "antiferromagnetic"}, "notes_on_the_results": {"notes": ["Its heat of solution on Mn is −1.50 eV, counted from fcc Al (space group Fm-3m), so dissolving it gives off heat. That is for the growth of the host that favours the solute most, with a chemical potential, counted from the element at 0 K, of −0.91 eV for Mn, in equilibrium with solid MnIr₇ from Alexandria. It would be −1.26 eV on Ir, in the growth that favours each. At saturation the heat on Ir is 0.21 eV, with chemical potentials, counted from the elements at 0 K, of −1.47 eV for Al and −0.66 eV for Ir, in equilibrium with solid Mn₂Ir from Alexandria and solid MnIr₃Al₂ (structure by analogy). The higher that is, the less dissolves.", "Relaxing moves the nearest atoms: 8 Ir by under 0.01 Å on average; 4 Mn by 0.03 Å outwards on average. By the cell's stress and the host's bulk modulus, each atom of Al would swell the crystal by 1.2 Å³, or 9% of a mean atom's volume. The Al has next to no moment."]}, "run_times": {"this_property": ["Choice of a supercell: 3 s on 16 vCPUs (Intel Xeon).", "r²SCAN single point, 3 runs (4 atoms, 3,072 k-points, spin-polarised): 15 to 18 s each on 4 vCPUs (AMD EPYC), summing to 50 s.", "r²SCAN single point, 2 runs (64 atoms, 192 k-points, spin-polarised): 2.5 to 4.1 min each on 16 vCPUs (AMD EPYC).", "r²SCAN relaxation in a fixed cell, 4 runs (64 atoms, 16 k-points, spin-polarised, 4 steps): 36 s to 3.7 min each on 16 vCPUs, summing to 6.1 min.", "Together these used 3.5 vCPU-hours.", "Its runs, timed or not, include those on the perfect crystal, but not any shared ones behind its elements' energies and its competing phases."]}}